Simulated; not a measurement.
{"formula": "LaSnOTe2", "space_group": "P4/nmm", "property": "plasma frequency and Fermi velocity", "method": {"name": "r²SCAN+rVV10", "program": "The DFT code and BoltzTraP2 26.3.1", "known_error": "In our tests on 28 metals, its plasma frequencies missed the measured ones by 13% in the median and were mostly too high, most of all in the magnets Fe and FeSn, at 1.7 and 2.6 times the measured."}, "notes": ["BoltzTraP2 interpolated the bands from 198 irreducible k-points. The sums over the Fermi surface are at 300 K, without spin–orbit coupling. The plasma frequency is Drude's, unscreened. All electrons are taken to have one mean free path λ, which isn't calculated. Correlations that make electrons heavier are left out."], "structure": {"origin_choice": 2, "cell": {"a": 4.152, "c": 16.263}, "sites": [["La", "2c", 0.25, 0.25, 0.0736], ["Sn", "2c", 0.25, 0.25, 0.6464], ["O", "2a", 0.75, 0.25, 0], ["Te", "2c", 0.25, 0.25, 0.4028], ["Te", "2c", 0.25, 0.25, 0.8154]], "relaxed_in": "r²SCAN+rVV10", "starting_structure": "a calculated one from the Alexandria database"}, "values": {"plasma_frequency_eV": 3.62, "rms_fermi_velocity_1e5_m_per_s": 8.63, "resistivity_times_mean_free_path_1e-16_ohm_m2": 36.6, "lowest_plasma_frequency_eV": 0.22, "highest_plasma_frequency_eV": 4.43, "resistivity_times_mean_free_path_along_best_axis_1e-16_ohm_m2": 24.5, "resistivity_times_mean_free_path_along_worst_axis_1e-16_ohm_m2": null}, "ground_state": {"method": "r²SCAN+rVV10", "program": "dft", "energy_above_hull_meV_per_atom": 41, "magnetic_order": "none"}, "notes_on_the_results": {"notes": ["The plasma frequency is 4.43 eV in the ab plane and 0.22 along c, with a root mean square of 3.62. On their own k-mesh, these sums have 0.19 states per eV and atom at the Fermi level.", "The resistivity times λ is 24.5 × 10⁻¹⁶ Ω m² in the ab plane and 4100 along c, with a harmonic mean of 36.6. A product of over 999 isn't given as a value, since it is only rough, and the k-mesh's noise can make it far too low.", "The remaining notes are on the crystal's structure and ground state.", "Spin–orbit coupling takes the ground state's density of states at the Fermi level from 0.19 to 0.23 per eV per atom."]}, "run_times": {"this_property": ["r²SCAN+rVV10 single point with band energies, 5 runs (10 atoms, 196 k-points): from 6 s (bands at 84 k-points) to 26 s (bands at 320 k-points) on 16 vCPUs (AMD EPYC), summing to 76 s.", "BoltzTraP2, band interpolation and Boltzmann transport, 3 runs (10 atoms, 5 bands): from 5 s (40 irreducible k-points) to 5 s (198 irreducible k-points) on 4 vCPUs, summing to 15 s.", "Together these used 21 vCPU-minutes."]}}